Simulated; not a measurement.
{"formula": "ScCo4Cu", "space_group": "F-43m", "property": "plasma frequency and Fermi velocity", "method": {"name": "r²SCAN", "program": "The DFT code and BoltzTraP2 26.3.1", "known_error": "In our tests on 28 metals, its plasma frequencies missed the measured ones by 13% in the median and were mostly too high, most of all in the magnets Fe and FeSn, at 1.7 and 2.6 times the measured."}, "notes": ["BoltzTraP2 interpolated the bands from 104 irreducible k-points. The sums over the Fermi surface are at 300 K, without spin–orbit coupling. The plasma frequency is Drude's, unscreened. All electrons are taken to have one mean free path λ, which isn't calculated. Correlations that make electrons heavier are left out.", "These are the figures of the magnetic order that is given, and can change much with that order.", "The remaining notes are on the crystal's structure and ground state.", "r²SCAN puts the magnetic metals Cr, Fe and Co too low in energy beside many of their compounds, so one that has been made can seem unstable, most of all where that element is among its competing phases.", "r²SCAN can give a metal moments that are too large, or that the real one lacks, and can choose the wrong order."], "structure": {"cell": {"a": 6.726}, "sites": [["Sc", "4a", 0, 0, 0], ["Co", "16e", 0.625, 0.625, 0.625], ["Cu", "4c", 0.25, 0.25, 0.25]], "relaxed_in": "r²SCAN", "starting_structure": "a calculated one from the Alexandria database"}, "values": {"plasma_frequency_eV": 4.44, "rms_fermi_velocity_1e5_m_per_s": 3.63, "resistivity_times_mean_free_path_1e-16_ohm_m2": 10.7, "spin_polarisation_of_current_percent": 30}, "ground_state": {"method": "r²SCAN", "program": "dft", "energy_above_hull_meV_per_atom": 71, "magnetic_order": "ferromagnetic"}, "notes_on_the_results": {"notes": ["The mean plasma frequency is 3.58 eV for the majority spin and 2.63 eV for the minority spin, which add in squares. In these sums the two spins have 0.12 and 0.61 states per eV and atom, with root-mean-square velocities of 7.16 and 2.35 × 10⁵ m/s. With one relaxation time, the current's spin polarisation is 30%, in favour of the majority spin."]}, "run_times": {"this_property": ["r²SCAN single point with band energies, 2 runs (6 atoms, 11×11×11 k-mesh, spin-polarised): 32 s (bands at 45 k-points) and 44 s (bands at 104 k-points) on 4 vCPUs (Intel Xeon).", "r²SCAN single point with band energies (6 atoms, 11×11×11 k-mesh, bands at 320 k-points, spin-polarised): 19 s on 16 vCPUs (AMD EPYC).", "BoltzTraP2, band interpolation and Boltzmann transport, 2 runs (6 atoms): 22 s (14 bands, 45 irreducible k-points) and 22 s (15 bands, 104 irreducible k-points) on 4 vCPUs (AMD EPYC).", "Together these used 13 vCPU-minutes."]}}